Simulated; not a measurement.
{"film": "amorphous GeSe", "guest": "Sr", "method": "Plane-wave PAW DFT in our DFT code, at Γ, in fixed periodic cells with one added atom of the guest. Many starts were proposed by a learned potential, and r²SCAN found every structure here, with a cutoff of 330 eV, coarse grids and a held total spin. Energies are single points at those structures, with a free spin and the program's search for lower electronic states, in r²SCAN, r²SCAN+rVV10 and PBEsol at 570 eV, and in HSE06 and DD-PBE0 at 510 eV. (The cutoffs are smooth, and the program's warnings quote their upper ends, 10% higher.) Another method may prefer another site, spin or path than r²SCAN's. DD-PBE0 is PBE0 with 1/ε∞ of exact exchange, here 0.11. A full shell with a wide gap was tested for a magnetic state only in r²SCAN. There is no spin–orbit coupling, and no thermal or zero-point term. A cell's highest filled and lowest empty Kohn–Sham levels are given where they lie at the guest, shifted for its images, which can put them outside the gap.", "cells": "The film is modelled by 6 periodic cells, with no surface, which were chosen from 10 for a low energy and a wide gap. First a learned NEP potential quenched them from the melt at a median rate of about 0.5 K/ps under 0.3 GPa, and the learned PET-MAD-S 1.6 annealed those. r²SCAN, in an earlier build of our DFT code, then aged each by keeping whichever of over 100 local disturbances lowered it, and r²SCAN+rVV10 relaxed it to zero stress. This record uses 2 of them.", "check_against_measurements": "We found no measured energy of solution or charge level to check these against. In As₂Se₃, cells with Cu, Ag or Au are stablest at −1 at mid-gap, while tracers of all three drift as about +1 in the real glass. In HSE06, +1 lies under 0.1 eV higher (4% of the gap or less). The guest's Bader charge is nearly the same at both, so the glass holds the two further electrons. Ten ions' bonds in silica, two silicate glasses and As₂Se₃ were a mean of 3.7% from those in X-ray absorption, and mostly too long, which missed our mark of 3%. The measured ions have compensating charges nearby, which these lack, and six are in a glass of another composition.", "known_errors": "Cells scatter by a median 0.14 eV, and in 10 trials another seed's first search moved the stablest energy by a mean of 0.15 eV (each about 6% of a typical one), and at worst by 0.65 eV. In cells four times as large, 9 energies at charge +1 moved by a mean of 0.02 eV (about 1%), 16 at +2 by 0.10 eV (2%), and 10 at higher charges by 0.25 eV (5%), and at worst by 0.53 eV. About a tenth of charged sites have a potential that is centred away from the guest, and can be further off. VASP's r²SCAN, at the same structures, differed from 21 energies of solution by a mean of 0.04 eV (1.5%). A search twice as hard found a site over 0.1 eV lower for 16 of 81 charges, and ended that much higher for 3. Real films have rarer and deeper sites, and other defects, than a few small cells do, and their density may differ.", "film_alone": {"atoms_in_a_cell": {"Ge": 52, "Se": 52}, "density_g_per_cm3": 4.72, "r²SCAN_permittivity_at_Γ_as_a_median_of_three_cells": {"static": 15.19, "optical": 8.98}, "gap_at_Γ_eV": {"r²SCAN": 0.98, "r²SCAN+rVV10": 0.97, "PBEsol": 0.78, "HSE06": 1.33, "DD-PBE0": 1.3}}, "definitions": "An energy of solution is that of moving one atom from its own crystal (fcc Sr, relaxed in each semilocal method on a dense mesh), or from the vacuum, to the lowest site found in a cell. Any electrons go to or from the middle of that method's gap. A real contact sets another Fermi level, and each eV higher adds the charge × 1 eV, so a negative energy needn't mean that the metal dissolves. A charge is the whole cell's, and needn't be the guest's oxidation state. Its images are corrected by Kumagai and Oba's scheme. Charges from 0 to +2 were tried. A learned potential relaxed over 100 starts in a cell, in its voids and its bonds, and at each charge r²SCAN relaxed the lowest few and some others. The guest replaces no atom, so a slow reaction with the film could end lower. A charge has values only if r²SCAN leaves no loose electron, hole or spin in the film in at least half of the cells, though the film's own bonds may take up or give a pair of electrons. A level under 0 or over the gap lies in a band. Two of the film's atoms count as bonded up to 0.33 Å over their covalent radii's sum, unless both are Si, Ge, B or P and they share two or more N, O or C neighbours. A bond is listed as broken or made only if their distance also changes by over 0.5 Å, and a metal's contacts with metals, Si or Ge aren't listed.", "stablest_charge_at_mid-gap": {"r²SCAN": "0", "r²SCAN+rVV10": "0", "PBEsol": "0", "HSE06": "0", "DD-PBE0": "0"}, "its_mean_energy_of_solution_eV": {"from_its_crystal": {"r²SCAN": -3.52, "r²SCAN+rVV10": -3.74, "PBEsol": -3.63}, "from_the_free_atom": {"r²SCAN": -5.35, "r²SCAN+rVV10": -5.72, "PBEsol": -5.44, "HSE06": -4.92, "DD-PBE0": -4.88}}, "mean_charge_levels_over_the_valence_edge_eV": {"r²SCAN": {"+2/0": 0.31}, "r²SCAN+rVV10": {"+2/0": 0.3}, "PBEsol": {"+2/0": 0.16}, "HSE06": {"+2/0": 0.5}, "DD-PBE0": {"+2/0": 0.45}}, "methods_agree_on": {"the_stablest_charge": true, "the_sign_from_its_crystal": true, "the_sign_from_the_free_atom": true}, "by_charge": {"0": {"mean_from_its_crystal_eV": {"r²SCAN": -3.52, "r²SCAN+rVV10": -3.74, "PBEsol": -3.63}, "mean_from_the_free_atom_eV": {"r²SCAN": -5.35, "r²SCAN+rVV10": -5.72, "PBEsol": -5.44, "HSE06": -4.92, "DD-PBE0": -4.88}, "r²SCAN_lowest_sites": {"cell 1": {"from_its_crystal_eV": -3.77, "film's_bonds_changed": {"broken": {"Ge–Se": 3}, "made": {"Ge–Se": 2}}, "neighbours_Å": "Se 3.03, Se 3.06, Se 3.08, Se 3.10, Se 3.14, Se 3.23", "guest's_Bader_charge_e": 1.52, "cell's_moment_μB": 0, "atoms_within_3.6_Å_of_the_guest_xyz": "Se -1.17 0.92 2.63; Se 1.22 -0.43 -2.78; Se -2.47 -1.40 -1.19; Se 1.50 -2.24 1.53; Se -0.93 2.32 -1.90; Se 2.37 2.20 0.02"}, "cell 2": {"from_its_crystal_eV": -3.26, "film's_bonds_changed": {"broken": {"Ge–Se": 2}, "made": {"Ge–Ge": 2, "Ge–Se": 1}}, "neighbours_Å": "Se 3.10, Se 3.15, Se 3.23, Se 3.32, Ge 3.32, Se 3.36, Se 3.66", "guest's_Bader_charge_e": 1.55, "cell's_moment_μB": 0, "atoms_within_3.6_Å_of_the_guest_xyz": "Se -0.27 -1.51 -2.69; Se 1.40 2.34 1.57; Se 0.41 1.86 -2.60; Se 3.07 -1.19 0.39; Ge -0.09 -3.24 0.73; Se -2.08 2.63 0.14"}}}, "+2": {"mean_from_its_crystal_eV": {"r²SCAN": -3.15, "r²SCAN+rVV10": -3.36, "PBEsol": -3.18}, "mean_from_the_free_atom_eV": {"r²SCAN": -4.98, "r²SCAN+rVV10": -5.33, "PBEsol": -4.99, "HSE06": -4.58, "DD-PBE0": -4.47}, "r²SCAN_lowest_sites": {"cell 1": {"from_its_crystal_eV": -3.1, "charge_correction_in_that_eV": 0.44, "film's_bonds_changed": "none", "neighbours_Å": "Se 3.01, Se 3.14, Se 3.14, Se 3.16, Se 3.16, Se 3.22, Ge 3.55", "guest's_Bader_charge_e": 1.54, "cell's_moment_μB": 0, "atoms_within_3.6_Å_of_the_guest_xyz": "Se -1.47 0.81 2.50; Se -1.12 2.15 -1.99; Se 1.02 -0.61 -2.91; Se 1.10 -2.48 1.62; Se -2.57 -1.27 -1.34; Se 2.20 2.35 -0.20; Ge 3.13 -0.89 1.41"}, "cell 2": {"from_its_crystal_eV": -3.21, "charge_correction_in_that_eV": 0.45, "film's_bonds_changed": {"made": {"Ge–Se": 1}}, "neighbours_Å": "Se 3.00, Se 3.07, Se 3.07, Ge 3.30, Se 3.32, Se 3.32, Se 3.38, Se 3.42", "guest's_Bader_charge_e": 1.53, "cell's_moment_μB": 0, "atoms_within_3.6_Å_of_the_guest_xyz": "Se 2.87 -0.07 -0.89; Se -2.86 -0.57 0.95; Se -1.66 -0.37 -2.56; Ge -1.33 3.01 0.22; Se -0.57 -3.24 -0.47; Se -0.10 -1.62 2.90; Se 0.61 2.55 -2.13; Se 1.14 2.81 1.57"}}}}, "charges_with_no_value": {"+1": "In r²SCAN a hole lies in the film, or in a new bond between its anions, in most or all of the cells."}, "doubts": ["Some of these results are doubtful; see the notes after them."], "notes_on_the_results": {"doubts": ["No lower charge than the stablest was tried."]}, "run_times": ["the guest's starting places, by geometry alone, 2 runs: 7 to 9 s each on 4 vCPUs (AMD EPYC 9755).", "relaxations with a learned potential, and not DFT, 12 runs (105 atoms): 2 to 21 s each on one shared H100.", "relaxations at each charge, in r²SCAN at the searches' cutoff, in our DFT code, 2 runs (105 atoms): 65 to 71 s each on one H100.", "single points in r²SCAN, then r²SCAN+rVV10, then PBEsol, with the search for lower states, in our DFT code, 6 runs (104 to 105 atoms): 242 to 589 s each on 8 vCPUs (AMD EPYC, AMD EPYC 9755).", "single points in HSE06, then DD-PBE0, with the search for lower states, in our DFT code, 2 runs (104 atoms): 42 to 49 s each on one H200.", "relaxations at each charge, in r²SCAN at the searches' cutoff, in our DFT code, 2 runs (105 atoms): 236 to 390 s each on 4 vCPUs (AMD EPYC 9755).", "single points in HSE06, then DD-PBE0, with the search for lower states, in our DFT code, 4 runs (105 atoms): 45 to 50 s each on one H100.", "relaxations of the film with the guest taken out, in r²SCAN at the searches' cutoff, in our DFT code, 2 runs (104 atoms): 388 to 489 s each on 4 vCPUs (AMD EPYC 9755).", "single points in r²SCAN, with the search for lower states, in our DFT code, 2 runs (104 atoms): 206 to 214 s each on 8 vCPUs (AMD EPYC 9755).", "the free atom in r²SCAN, in our DFT code (1 atoms): 42 s on 8 vCPUs (AMD EPYC).", "the free atom in r²SCAN+rVV10, in our DFT code (1 atoms): 44 s on 8 vCPUs (AMD EPYC).", "the free atom in PBEsol, in our DFT code (1 atoms): 8 s on 8 vCPUs (AMD EPYC).", "the free atom in HSE06, in our DFT code (1 atoms): 36 s on 8 vCPUs (AMD EPYC).", "the free atom in DD-PBE0, in our DFT code (1 atoms): 44 s on 8 vCPUs (AMD EPYC 9755).", "the guest's own crystal, relaxed in r²SCAN, in our DFT code (1 atoms): 41 s on 8 vCPUs (AMD EPYC).", "the guest's own crystal, relaxed in r²SCAN+rVV10, in our DFT code (1 atoms): 44 s on 8 vCPUs (AMD EPYC).", "the guest's own crystal, relaxed in PBEsol, in our DFT code (1 atoms): 12 s on 8 vCPUs (AMD EPYC)."]}